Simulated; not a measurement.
{"material": "amorphous Be₀.₈La₀.₂O₀.₆₇N₀.₂₉ on 4H-SiC", "family": "amorphous insulators on GaN and silicon carbide", "design": {"channel": "4H-SiC", "host": "Be", "guest": "La", "share": 0.2, "nitrogen": 0.3}, "what": "one periodic stack of amorphous Be₀.₈La₀.₂O₀.₆₇N₀.₂₉ and 4H-SiC(0001), with two interfaces", "formula": "Be52La13C120H24N21O52Si120", "method": "Quenched from the melt with the learned potential PET-MAD, and partly relaxed in r²SCAN with the channel's inner planes held. The barriers use this stack's line-up, HSE06 edges for the channel, and dielectric-dependent PBE0 edges for the vibrating glass. The channel is two mirrored halves, whose backs are capped with hydrogen and face each other across a gap.", "check_against_measurements": {"summary": "Barriers for holes were compared with 18 photoemission values from three groups, mostly of simple oxides on GaN. A change of insulator within one group's values was 0.63 eV off, against 1.03 eV for predicting no change, but among the metal oxides alone it was hardly better than predicting no change. Barriers for electrons failed the same check (1.6 eV off, no better than no change), and oxynitrides, the interface's own dipole and the other properties are unchecked.", "properties": {"barrier for holes": {"bar": "missed, with an error in a change of 0.63 eV, where 0.5 was allowed and predicting no change gives 1.03", "least_change_taken_as_resolved": "0.65 eV"}}, "failed": {"barrier for electrons": "an error in a change of 1.63 eV, against a bar of 0.50 and 1.60 for predicting no change"}}, "known_limit": "Against 12 measured cases on GaN and SiC, ten of this method's conduction edges were within about 0.8 eV, as often high as low. MgO's was about 3 eV too low, and that of an oxide of Al and Ti 1.5 eV too high. So a change in the barrier for electrons between insulators was no better than predicting none.", "caveats": ["By our own rule, a cell is partly crystallised if its cations' strongest Bragg peak is over half a perfect crystal's. Glassy ones have 0.15 to 0.4 of it, and some lie between.", "The hybrid's gaps of these glasses can miss those of real films by about 2 eV either way. Silica's is 9.9 eV against a measured 8.9 (Afanas'ev and Stesmans, 2000), and MgO's barriers on GaN are 2.3 eV for holes and 0.1 for electrons, against a measured 1.2 and 2.8 (Supardan and colleagues, 2019)."], "quench_ps": 13.8, "partly_crystallised": false, "strongest_bragg_peak_of_the_cations": 0.114, "barriers_ev": {"electrons": 1.028, "holes": 0.978}, "r2scan_gap_at_one_k_point_ev": 2.706, "largest_force_left_ev_angstrom": 0.087, "structure_from_learned_potential": {"lattice_angstrom": [[9.228, 5.328, 0.0], [-9.228, 5.328, 0.0], [0.0, 0.0, 44.322]], "sites_fractional": [["Si", 0.9927, 0.4979, 0.6192], ["Si", 0.1742, 0.8409, 0.6174], ["Si", 0.0053, 0.0045, 0.621], ["Si", 0.1676, 0.3353, 0.6198], ["Si", 0.33, 0.6633, 0.6187], ["Si", 0.3382, 0.1732, 0.6167], ["Si", 0.5008, 0.5021, 0.6185], ["Si", 0.6621, 0.8307, 0.6205], ["Si", 0.4976, 0.0038, 0.6173], ["Si", 0.6668, 0.3406, 0.6168], ["Si", 0.8399, 0.6729, 0.6182], ["Si", 0.8276, 0.1658, 0.619], ["C", 0.1648, 0.6665, 0.6057], ["C", 0.3357, 0.0043, 0.6026], ["C", 0.1672, 0.1698, 0.6042], ["C", 0.333, 0.5012, 0.604], ["C", 0.4972, 0.8341, 0.6053], ["C", 0.5016, 0.3383, 0.6026], ["C", 0.6697, 0.67, 0.6049], ["C", 0.8322, 0.9991, 0.6067], ["C", 0.6651, 0.1698, 0.6041], ["C", 0.8338, 0.5043, 0.6031], ["C", 0.0048, 0.839, 0.6044], ["C", 0.9978, 0.3328, 0.6055], ["Si", 0.1661, 0.6662, 0.562], ["Si", 0.3336, 0.0007, 0.5607], ["Si", 0.1663, 0.1672, 0.5618], ["Si", 0.3331, 0.4998, 0.5617], ["Si", 0.4995, 0.833, 0.5619], ["Si", 0.5002, 0.3345, 0.5609], ["Si", 0.6673, 0.6674, 0.562], ["Si", 0.8334, 0.9995, 0.5626], ["Si", 0.6664, 0.1672, 0.5613], ["Si", 0.8334, 0.5009, 0.5611], ["Si", 0.0008, 0.8347, 0.5617], ["Si", 0.9996, 0.333, 0.5622], ["C", 0.1667, 0.5, 0.5474], ["C", 0.3333, 0.8333, 0.5474], ["C", 0.1667, 1.0, 0.5474], ["C", 0.3333, 0.3333, 0.5474], ["C", 0.5, 0.6667, 0.5474], ["C", 0.5, 0.1667, 0.5474], ["C", 0.6667, 0.5, 0.5474], ["C", 0.8333, 0.8333, 0.5474], ["C", 0.6667, 1.0, 0.5474], ["C", 0.8333, 0.3333, 0.5474], ["C", 0.0, 0.6667, 0.5474], ["C", 0.0, 0.1667, 0.5474], ["Si", 0.1667, 0.5, 0.5047], ["Si", 0.3333, 0.8333, 0.5047], ["Si", 0.1667, 1.0, 0.5047], ["Si", 0.3333, 0.3333, 0.5047], ["Si", 0.5, 0.6667, 0.5047], ["Si", 0.5, 0.1667, 0.5047], ["Si", 0.6667, 0.5, 0.5047], ["Si", 0.8333, 0.8333, 0.5047], ["Si", 0.6667, 1.0, 0.5047], ["Si", 0.8333, 0.3333, 0.5047], ["Si", 0.0, 0.6667, 0.5047], ["Si", 0.0, 0.1667, 0.5047], ["C", 0.1667, 0.6667, 0.4905], ["C", 0.3333, 0.0, 0.4905], ["C", 0.1667, 0.1667, 0.4905], ["C", 0.3333, 0.5, 0.4905], ["C", 0.5, 0.8333, 0.4905], ["C", 0.5, 0.3333, 0.4905], ["C", 0.6667, 0.6667, 0.4905], ["C", 0.8333, 0.0, 0.4905], ["C", 0.6667, 0.1667, 0.4905], ["C", 0.8333, 0.5, 0.4905], ["C", 0.0, 0.8333, 0.4905], ["C", 0.0, 0.3333, 0.4905], ["Si", 0.1667, 0.6667, 0.4479], ["Si", 0.3333, 0.0, 0.4479], ["Si", 0.1667, 0.1667, 0.4479], ["Si", 0.3333, 0.5, 0.4479], ["Si", 0.5, 0.8333, 0.4479], ["Si", 0.5, 0.3333, 0.4479], ["Si", 0.6667, 0.6667, 0.4479], ["Si", 0.8333, 0.0, 0.4479], ["Si", 0.6667, 0.1667, 0.4479], ["Si", 0.8333, 0.5, 0.4479], ["Si", 0.0, 0.8333, 0.4479], ["Si", 0.0, 0.3333, 0.4479], ["C", 1.0, 0.5, 0.4338], ["C", 0.1667, 0.8333, 0.4338], ["C", 0.0, 0.0, 0.4338], ["C", 0.1667, 0.3333, 0.4338], ["C", 0.3333, 0.6667, 0.4338], ["C", 0.3333, 0.1667, 0.4338], ["C", 0.5, 0.5, 0.4338], ["C", 0.6667, 0.8333, 0.4338], ["C", 0.5, 1.0, 0.4338], ["C", 0.6667, 0.3333, 0.4338], ["C", 0.8333, 0.6667, 0.4338], ["C", 0.8333, 0.1667, 0.4338], ["Si", 1.0, 0.5, 0.3911], ["Si", 0.1667, 0.8333, 0.3911], ["Si", 0.0, 0.0, 0.3911], ["Si", 0.1667, 0.3333, 0.3911], ["Si", 0.3333, 0.6667, 0.3911], ["Si", 0.3333, 0.1667, 0.3911], ["Si", 0.5, 0.5, 0.3911], ["Si", 0.6667, 0.8333, 0.3911], ["Si", 0.5, 1.0, 0.3911], ["Si", 0.6667, 0.3333, 0.3911], ["Si", 0.8333, 0.6667, 0.3911], ["Si", 0.8333, 0.1667, 0.3911], ["C", 0.1667, 0.6667, 0.3768], ["C", 0.3333, 0.0, 0.3768], ["C", 0.1667, 0.1667, 0.3768], ["C", 0.3333, 0.5, 0.3768], ["C", 0.5, 0.8333, 0.3768], ["C", 0.5, 0.3333, 0.3768], ["C", 0.6667, 0.6667, 0.3768], ["C", 0.8333, 0.0, 0.3768], ["C", 0.6667, 0.1667, 0.3768], ["C", 0.8333, 0.5, 0.3768], ["C", 0.0, 0.8333, 0.3768], ["C", 0.0, 0.3333, 0.3768], ["H", 0.1667, 0.6667, 0.3527], ["H", 0.3333, 0.0, 0.3527], ["H", 0.1667, 0.1667, 0.3527], ["H", 0.3333, 0.5, 0.3527], ["H", 0.5, 0.8333, 0.3527], ["H", 0.5, 0.3333, 0.3527], ["H", 0.6667, 0.6667, 0.3527], ["H", 0.8333, 0.0, 0.3527], ["H", 0.6667, 0.1667, 0.3527], ["H", 0.8333, 0.5, 0.3527], ["H", 0.0, 0.8333, 0.3527], ["H", 0.0, 0.3333, 0.3527], ["Si", 0.0066, 0.5036, 0.0027], ["Si", 0.1648, 0.8319, 0.0006], ["Si", 0.9955, 0.0011, 0.9999], ["Si", 0.1627, 0.3311, 0.0002], ["Si", 0.3345, 0.6714, 0.0009], ["Si", 0.3332, 0.1678, 0.9996], ["Si", 0.4967, 0.4989, 0.9988], ["Si", 0.6628, 0.8383, 0.998], ["Si", 0.4963, 0.0012, 0.0], ["Si", 0.6711, 0.338, 0.9993], ["Si", 0.8317, 0.6664, 0.999], ["Si", 0.8377, 0.1724, 0.0013], ["C", 0.1693, 0.6707, 0.0159], ["C", 0.3309, 0.0008, 0.0139], ["C", 0.1653, 0.1651, 0.014], ["C", 0.3316, 0.5011, 0.0135], ["C", 0.4998, 0.837, 0.0144], ["C", 0.5013, 0.3345, 0.0143], ["C", 0.6647, 0.6687, 0.0122], ["C", 0.8312, 0.0013, 0.0141], ["C", 0.6659, 0.1679, 0.0131], ["C", 0.8362, 0.5026, 0.0141], ["C", 0.9978, 0.8346, 0.013], ["C", 0.0015, 0.3354, 0.0161], ["Si", 0.1675, 0.6675, 0.0577], ["Si", 0.333, 0.0003, 0.0568], ["Si", 0.1665, 0.1662, 0.0567], ["Si", 0.3332, 0.5002, 0.0565], ["Si", 0.5003, 0.8341, 0.0569], ["Si", 0.5003, 0.3336, 0.0566], ["Si", 0.6661, 0.6669, 0.0559], ["Si", 0.8328, 0.9999, 0.0567], ["Si", 0.6662, 0.1668, 0.0565], ["Si", 0.8333, 0.5004, 0.0568], ["Si", 0.9994, 0.8336, 0.0565], ["Si", 0.0006, 0.3336, 0.0577], ["C", 0.1667, 0.5, 0.0709], ["C", 0.3333, 0.8333, 0.0709], ["C", 0.1667, 1.0, 0.0709], ["C", 0.3333, 0.3333, 0.0709], ["C", 0.5, 0.6667, 0.0709], ["C", 0.5, 0.1667, 0.0709], ["C", 0.6667, 0.5, 0.0709], ["C", 0.8333, 0.8333, 0.0709], ["C", 0.6667, 1.0, 0.0709], ["C", 0.8333, 0.3333, 0.0709], ["C", 0.0, 0.6667, 0.0709], ["C", 0.0, 0.1667, 0.0709], ["Si", 0.1667, 0.5, 0.1136], ["Si", 0.3333, 0.8333, 0.1136], ["Si", 0.1667, 1.0, 0.1136], ["Si", 0.3333, 0.3333, 0.1136], ["Si", 0.5, 0.6667, 0.1136], ["Si", 0.5, 0.1667, 0.1136], ["Si", 0.6667, 0.5, 0.1136], ["Si", 0.8333, 0.8333, 0.1136], ["Si", 0.6667, 1.0, 0.1136], ["Si", 0.8333, 0.3333, 0.1136], ["Si", 0.0, 0.6667, 0.1136], ["Si", 0.0, 0.1667, 0.1136], ["C", 0.1667, 0.6667, 0.1278], ["C", 0.3333, 0.0, 0.1278], ["C", 0.1667, 0.1667, 0.1278], ["C", 0.3333, 0.5, 0.1278], ["C", 0.5, 0.8333, 0.1278], ["C", 0.5, 0.3333, 0.1278], ["C", 0.6667, 0.6667, 0.1278], ["C", 0.8333, 0.0, 0.1278], ["C", 0.6667, 0.1667, 0.1278], ["C", 0.8333, 0.5, 0.1278], ["C", 0.0, 0.8333, 0.1278], ["C", 0.0, 0.3333, 0.1278], ["Si", 0.1667, 0.6667, 0.1704], ["Si", 0.3333, 0.0, 0.1704], ["Si", 0.1667, 0.1667, 0.1704], ["Si", 0.3333, 0.5, 0.1704], ["Si", 0.5, 0.8333, 0.1704], ["Si", 0.5, 0.3333, 0.1704], ["Si", 0.6667, 0.6667, 0.1704], ["Si", 0.8333, 0.0, 0.1704], ["Si", 0.6667, 0.1667, 0.1704], ["Si", 0.8333, 0.5, 0.1704], ["Si", 0.0, 0.8333, 0.1704], ["Si", 0.0, 0.3333, 0.1704], ["C", 1.0, 0.5, 0.1845], ["C", 0.1667, 0.8333, 0.1845], ["C", 0.0, 0.0, 0.1845], ["C", 0.1667, 0.3333, 0.1845], ["C", 0.3333, 0.6667, 0.1845], ["C", 0.3333, 0.1667, 0.1845], ["C", 0.5, 0.5, 0.1845], ["C", 0.6667, 0.8333, 0.1845], ["C", 0.5, 1.0, 0.1845], ["C", 0.6667, 0.3333, 0.1845], ["C", 0.8333, 0.6667, 0.1845], ["C", 0.8333, 0.1667, 0.1845], ["Si", 1.0, 0.5, 0.2272], ["Si", 0.1667, 0.8333, 0.2272], ["Si", 0.0, 0.0, 0.2272], ["Si", 0.1667, 0.3333, 0.2272], ["Si", 0.3333, 0.6667, 0.2272], ["Si", 0.3333, 0.1667, 0.2272], ["Si", 0.5, 0.5, 0.2272], ["Si", 0.6667, 0.8333, 0.2272], ["Si", 0.5, 1.0, 0.2272], ["Si", 0.6667, 0.3333, 0.2272], ["Si", 0.8333, 0.6667, 0.2272], ["Si", 0.8333, 0.1667, 0.2272], ["C", 0.1667, 0.6667, 0.2415], ["C", 0.3333, 0.0, 0.2415], ["C", 0.1667, 0.1667, 0.2415], ["C", 0.3333, 0.5, 0.2415], ["C", 0.5, 0.8333, 0.2415], ["C", 0.5, 0.3333, 0.2415], ["C", 0.6667, 0.6667, 0.2415], ["C", 0.8333, 0.0, 0.2415], ["C", 0.6667, 0.1667, 0.2415], ["C", 0.8333, 0.5, 0.2415], ["C", 0.0, 0.8333, 0.2415], ["C", 0.0, 0.3333, 0.2415], ["H", 0.1667, 0.6667, 0.2656], ["H", 0.3333, 0.0, 0.2656], ["H", 0.1667, 0.1667, 0.2656], ["H", 0.3333, 0.5, 0.2656], ["H", 0.5, 0.8333, 0.2656], ["H", 0.5, 0.3333, 0.2656], ["H", 0.6667, 0.6667, 0.2656], ["H", 0.8333, 0.0, 0.2656], ["H", 0.6667, 0.1667, 0.2656], ["H", 0.8333, 0.5, 0.2656], ["H", 0.0, 0.8333, 0.2656], ["H", 0.0, 0.3333, 0.2656], ["Be", 0.2513, 0.0045, 0.8091], ["N", 0.1516, 0.3136, 0.9613], ["La", 0.2995, 0.1773, 0.8848], ["Be", 0.9561, 0.021, 0.8894], ["La", 0.4007, 0.8244, 0.7029], ["N", 0.0384, 0.0151, 0.6593], ["O", 0.1534, 0.6494, 0.9162], ["Be", 0.177, 0.9807, 0.7161], ["O", 0.4973, 0.3631, 0.7015], ["Be", 0.463, 0.9529, 0.7694], ["O", 0.9563, 0.356, 0.9186], ["Be", 0.4053, 0.5538, 0.8643], ["Be", 0.2176, 0.1755, 0.7546], ["O", 0.2549, 0.7223, 0.8148], ["O", 0.3191, 0.4868, 0.7619], ["N", 0.1693, 0.3284, 0.659], ["Be", 0.1855, 0.3862, 0.7829], ["O", 0.8281, 0.885, 0.9107], ["O", 0.0649, 0.9683, 0.8736], ["Be", 0.1939, 0.1807, 0.661], ["N", 0.5672, 0.8963, 0.8139], ["Be", 0.441, 0.212, 0.7218], ["Be", 0.7994, 0.1264, 0.7657], ["La", 0.5898, 0.2946, 0.7843], ["O", 0.6281, 0.8053, 0.6571], ["O", 0.8487, 0.434, 0.7865], ["Be", 0.2797, 0.2353, 0.8209], ["N", 0.5043, 0.5054, 0.6568], ["Be", 0.4035, 0.8469, 0.8265], ["Be", 0.0087, 0.8704, 0.8456], ["O", 0.8291, 0.1808, 0.801], ["O", 0.3442, 0.9664, 0.7868], ["Be", 0.3069, 0.6614, 0.906], ["N", 0.3227, 0.5236, 0.8955], ["O", 0.8508, 0.0116, 0.7659], ["O", 0.8646, 0.2018, 0.965], ["Be", 0.3097, 0.3297, 0.9552], ["Be", 0.0149, 0.3548, 0.951], ["Be", 0.387, 0.9124, 0.8928], ["Be", 0.8281, 0.493, 0.668], ["Be", 0.3491, 0.0307, 0.9449], ["O", 0.8524, 0.543, 0.9128], ["O", 0.8517, 0.2448, 0.7391], ["N", 0.3112, 0.9897, 0.9104], ["La", 0.6425, 0.879, 0.8632], ["Be", 0.4304, 0.6445, 0.7519], ["O", 0.8334, 0.6579, 0.9618], ["Be", 0.8065, 0.4534, 0.8808], ["Be", 0.0245, 0.8282, 0.7775], ["O", 0.6789, 0.2824, 0.8858], ["Be", 0.4855, 0.8438, 0.9467], ["N", 0.0891, 0.4322, 0.8035], ["N", 0.3505, 0.1845, 0.6553], ["O", 0.8788, 0.0742, 0.865], ["N", 0.3459, 0.1802, 0.9598], ["La", 0.7468, 0.7026, 0.7063], ["Be", 0.0374, 0.8338, 0.6668], ["Be", 0.0058, 0.976, 0.6958], ["Be", 0.0671, 0.1559, 0.9444], ["La", 0.5602, 0.6404, 0.9201], ["N", 0.6726, 0.3508, 0.9599], ["O", 0.3376, 0.0344, 0.7063], ["O", 0.4893, 0.0124, 0.6555], ["Be", 0.6079, 0.5765, 0.7702], ["N", 0.3949, 0.7848, 0.7578], ["Be", 0.3682, 0.3745, 0.773], ["N", 0.0728, 0.9012, 0.8115], ["Be", 0.7198, 0.6005, 0.8532], ["O", 0.1657, 0.8137, 0.9636], ["O", 0.8567, 0.9465, 0.7091], ["La", 0.9819, 0.5234, 0.737], ["Be", 0.9945, 0.5152, 0.9072], ["O", 0.355, 0.553, 0.831], ["Be", 0.4507, 0.4738, 0.6915], ["O", 0.4791, 0.9955, 0.9619], ["O", 0.7267, 0.4576, 0.8468], ["Be", 0.9221, 0.3458, 0.7962], ["Be", 0.5066, 0.3429, 0.6654], ["Be", 0.6609, 0.0736, 0.8077], ["O", 0.3288, 0.6427, 0.657], ["O", 0.8042, 0.5029, 0.7026], ["O", 0.3851, 0.252, 0.7522], ["O", 0.3365, 0.695, 0.9636], ["O", 0.1915, 0.2493, 0.8472], ["O", 0.0922, 0.7305, 0.7687], ["Be", 0.2551, 0.7856, 0.7797], ["Be", 0.6435, 0.0751, 0.672], ["O", 0.6665, 0.3627, 0.6539], ["Be", 0.4939, 0.6518, 0.6665], ["O", 0.414, 0.9316, 0.8567], ["O", 0.6695, 0.5134, 0.7481], ["La", 0.0789, 0.347, 0.8745], ["O", 0.4727, 0.6236, 0.7041], ["Be", 0.2378, 0.5685, 0.8144], ["N", 0.578, 0.611, 0.8586], ["N", 0.475, 0.465, 0.9602], ["La", 0.6962, 0.1752, 0.9282], ["O", 0.1948, 0.866, 0.6548], ["O", 0.9755, 0.0001, 0.9616], ["O", 0.9715, 0.499, 0.8704], ["O", 0.0409, 0.8414, 0.7019], ["O", 0.0765, 0.1525, 0.9103], ["La", 0.9875, 0.6133, 0.8223], ["O", 0.038, 0.5109, 0.966], ["Be", 0.4543, 0.0776, 0.8394], ["O", 0.7931, 0.1499, 0.6559], ["O", 0.873, 0.6838, 0.6555], ["O", 0.6037, 0.2504, 0.7302], ["N", 0.6044, 0.7218, 0.7659], ["O", 0.6218, 0.0773, 0.7669], ["O", 0.6178, 0.1679, 0.8297], ["O", 0.9643, 0.4859, 0.6554], ["La", 0.9663, 0.2122, 0.6961], ["Be", 0.9461, 0.9804, 0.7411], ["Be", 0.6655, 0.2939, 0.852], ["Be", 0.2012, 0.4853, 0.6744], ["Be", 0.8127, 0.9158, 0.944], ["Be", 0.3403, 0.0366, 0.669], ["Be", 0.4985, 0.5537, 0.8245], ["O", 0.6252, 0.036, 0.7051], ["N", 0.1129, 0.0829, 0.7277], ["Be", 0.5111, 0.3313, 0.9576], ["Be", 0.6729, 0.1537, 0.7312], ["La", 0.9878, 0.0933, 0.8141], ["N", 0.2056, 0.2434, 0.7878], ["Be", 0.5364, 0.8068, 0.7829], ["Be", 0.7686, 0.8418, 0.7667], ["La", 0.0393, 0.8174, 0.9162], ["O", 0.8753, 0.7264, 0.8525], ["N", 0.4662, 0.8252, 0.9089], ["O", 0.1311, 0.484, 0.7046], ["N", 0.3585, 0.1467, 0.8313], ["Be", 0.7895, 0.5117, 0.9455], ["N", 0.653, 0.8534, 0.9594], ["Be", 0.1757, 0.6668, 0.952], ["O", 0.5126, 0.4687, 0.7969], ["O", 0.8984, 0.8189, 0.7579], ["Be", 0.6535, 0.4101, 0.7204]]}, "structure_after_r2scan": {"lattice_angstrom": [[9.228, 5.328, 0.0], [-9.228, 5.328, 0.0], [0.0, 0.0, 44.322]], "sites_fractional": [["Si", 0.9929, 0.4962, 0.6187], ["Si", 0.1741, 0.8385, 0.617], ["Si", 0.0043, 0.002, 0.6209], ["Si", 0.1663, 0.3329, 0.6197], ["Si", 0.3297, 0.6613, 0.6189], ["Si", 0.3383, 0.1708, 0.6166], ["Si", 0.5008, 0.5004, 0.6188], ["Si", 0.6608, 0.8279, 0.6207], ["Si", 0.4977, 0.0018, 0.6171], ["Si", 0.6668, 0.3385, 0.6165], ["Si", 0.8398, 0.6711, 0.618], ["Si", 0.8271, 0.1641, 0.6186], ["C", 0.1651, 0.6648, 0.6055], ["C", 0.3358, 0.0025, 0.6025], ["C", 0.1669, 0.1676, 0.6042], ["C", 0.3329, 0.4995, 0.6042], ["C", 0.4969, 0.8323, 0.6054], ["C", 0.5014, 0.3367, 0.6026], ["C", 0.6693, 0.6681, 0.605], ["C", 0.8314, 0.9971, 0.6068], ["C", 0.6649, 0.1683, 0.6038], ["C", 0.8336, 0.5027, 0.603], ["C", 0.0045, 0.8371, 0.6042], ["C", 0.9974, 0.3311, 0.6052], ["Si", 0.1663, 0.6658, 0.5619], ["Si", 0.3337, 0.0005, 0.5607], ["Si", 0.1663, 0.1668, 0.5618], ["Si", 0.3331, 0.4995, 0.5618], ["Si", 0.4993, 0.8327, 0.562], ["Si", 0.5001, 0.3344, 0.5609], ["Si", 0.6673, 0.6669, 0.5621], ["Si", 0.8331, 0.9988, 0.5627], ["Si", 0.6663, 0.167, 0.5613], ["Si", 0.8332, 0.5006, 0.5611], ["Si", 0.0007, 0.8344, 0.5616], ["Si", 0.9995, 0.3326, 0.5621], ["C", 0.1667, 0.5, 0.5474], ["C", 0.3333, 0.8333, 0.5474], ["C", 0.1667, 1.0, 0.5474], ["C", 0.3333, 0.3333, 0.5474], ["C", 0.5, 0.6667, 0.5474], ["C", 0.5, 0.1667, 0.5474], ["C", 0.6667, 0.5, 0.5474], ["C", 0.8333, 0.8333, 0.5474], ["C", 0.6667, 1.0, 0.5474], ["C", 0.8333, 0.3333, 0.5474], ["C", 0.0, 0.6667, 0.5474], ["C", 0.0, 0.1667, 0.5474], ["Si", 0.1667, 0.5, 0.5047], ["Si", 0.3333, 0.8333, 0.5047], ["Si", 0.1667, 1.0, 0.5047], ["Si", 0.3333, 0.3333, 0.5047], ["Si", 0.5, 0.6667, 0.5047], ["Si", 0.5, 0.1667, 0.5047], ["Si", 0.6667, 0.5, 0.5047], ["Si", 0.8333, 0.8333, 0.5047], ["Si", 0.6667, 1.0, 0.5047], ["Si", 0.8333, 0.3333, 0.5047], ["Si", 0.0, 0.6667, 0.5047], ["Si", 0.0, 0.1667, 0.5047], ["C", 0.1667, 0.6667, 0.4905], ["C", 0.3333, 0.0, 0.4905], ["C", 0.1667, 0.1667, 0.4905], ["C", 0.3333, 0.5, 0.4905], ["C", 0.5, 0.8333, 0.4905], ["C", 0.5, 0.3333, 0.4905], ["C", 0.6667, 0.6667, 0.4905], ["C", 0.8333, 0.0, 0.4905], ["C", 0.6667, 0.1667, 0.4905], ["C", 0.8333, 0.5, 0.4905], ["C", 0.0, 0.8333, 0.4905], ["C", 0.0, 0.3333, 0.4905], ["Si", 0.1667, 0.6667, 0.4479], ["Si", 0.3333, 0.0, 0.4479], ["Si", 0.1667, 0.1667, 0.4479], ["Si", 0.3333, 0.5, 0.4479], ["Si", 0.5, 0.8333, 0.4479], ["Si", 0.5, 0.3333, 0.4479], ["Si", 0.6667, 0.6667, 0.4479], ["Si", 0.8333, 0.0, 0.4479], ["Si", 0.6667, 0.1667, 0.4479], ["Si", 0.8333, 0.5, 0.4479], ["Si", 0.0, 0.8333, 0.4479], ["Si", 0.0, 0.3333, 0.4479], ["C", 1.0, 0.5, 0.4338], ["C", 0.1667, 0.8333, 0.4338], ["C", 0.0, 0.0, 0.4338], ["C", 0.1667, 0.3333, 0.4338], ["C", 0.3333, 0.6667, 0.4338], ["C", 0.3333, 0.1667, 0.4338], ["C", 0.5, 0.5, 0.4338], ["C", 0.6667, 0.8333, 0.4338], ["C", 0.5, 1.0, 0.4338], ["C", 0.6667, 0.3333, 0.4338], ["C", 0.8333, 0.6667, 0.4338], ["C", 0.8333, 0.1667, 0.4338], ["Si", 1.0, 0.5, 0.3911], ["Si", 0.1667, 0.8333, 0.3911], ["Si", 0.0, 0.0, 0.3911], ["Si", 0.1667, 0.3333, 0.3911], ["Si", 0.3333, 0.6667, 0.3911], ["Si", 0.3333, 0.1667, 0.3911], ["Si", 0.5, 0.5, 0.3911], ["Si", 0.6667, 0.8333, 0.3911], ["Si", 0.5, 1.0, 0.3911], ["Si", 0.6667, 0.3333, 0.3911], ["Si", 0.8333, 0.6667, 0.3911], ["Si", 0.8333, 0.1667, 0.3911], ["C", 0.1667, 0.6667, 0.3768], ["C", 0.3333, 0.0, 0.3768], ["C", 0.1667, 0.1667, 0.3768], ["C", 0.3333, 0.5, 0.3768], ["C", 0.5, 0.8333, 0.3768], ["C", 0.5, 0.3333, 0.3768], ["C", 0.6667, 0.6667, 0.3768], ["C", 0.8333, 0.0, 0.3768], ["C", 0.6667, 0.1667, 0.3768], ["C", 0.8333, 0.5, 0.3768], ["C", 0.0, 0.8333, 0.3768], ["C", 0.0, 0.3333, 0.3768], ["H", 0.1667, 0.6667, 0.3527], ["H", 0.3333, 0.0, 0.3527], ["H", 0.1667, 0.1667, 0.3527], ["H", 0.3333, 0.5, 0.3527], ["H", 0.5, 0.8333, 0.3527], ["H", 0.5, 0.3333, 0.3527], ["H", 0.6667, 0.6667, 0.3527], ["H", 0.8333, 0.0, 0.3527], ["H", 0.6667, 0.1667, 0.3527], ["H", 0.8333, 0.5, 0.3527], ["H", 0.0, 0.8333, 0.3527], ["H", 0.0, 0.3333, 0.3527], ["Si", 0.0065, 0.5009, 0.0024], ["Si", 0.1639, 0.8283, 0.0003], ["Si", 0.9951, 0.998, 0.0002], ["Si", 0.1627, 0.3284, 1.0], ["Si", 0.3344, 0.6687, 0.0007], ["Si", 0.3323, 0.1639, 0.9993], ["Si", 0.4966, 0.4961, 0.9984], ["Si", 0.6631, 0.8358, 0.998], ["Si", 0.4957, 0.9977, 0.0001], ["Si", 0.671, 0.3345, 0.999], ["Si", 0.8315, 0.6634, 0.9985], ["Si", 0.8375, 0.1693, 0.0016], ["C", 0.169, 0.668, 0.0158], ["C", 0.3303, 0.9977, 0.0138], ["C", 0.1651, 0.1626, 0.014], ["C", 0.3317, 0.4991, 0.0133], ["C", 0.4994, 0.8343, 0.0144], ["C", 0.501, 0.3318, 0.014], ["C", 0.665, 0.6662, 0.012], ["C", 0.8314, 0.9991, 0.0143], ["C", 0.6656, 0.1648, 0.0131], ["C", 0.8363, 0.5003, 0.0138], ["C", 0.9975, 0.8316, 0.0129], ["C", 0.0014, 0.3333, 0.016], ["Si", 0.1674, 0.6671, 0.0575], ["Si", 0.3327, 0.9997, 0.0567], ["Si", 0.1664, 0.1657, 0.0566], ["Si", 0.3331, 0.4998, 0.0563], ["Si", 0.5001, 0.8335, 0.0568], ["Si", 0.5003, 0.3331, 0.0565], ["Si", 0.6661, 0.6664, 0.0557], ["Si", 0.8327, 0.9994, 0.0568], ["Si", 0.6661, 0.1662, 0.0565], ["Si", 0.8334, 0.4999, 0.0566], ["Si", 0.9993, 0.8329, 0.0564], ["Si", 0.0008, 0.3333, 0.0577], ["C", 0.1667, 0.5, 0.0709], ["C", 0.3333, 0.8333, 0.0709], ["C", 0.1667, 1.0, 0.0709], ["C", 0.3333, 0.3333, 0.0709], ["C", 0.5, 0.6667, 0.0709], ["C", 0.5, 0.1667, 0.0709], ["C", 0.6667, 0.5, 0.0709], ["C", 0.8333, 0.8333, 0.0709], ["C", 0.6667, 1.0, 0.0709], ["C", 0.8333, 0.3333, 0.0709], ["C", 0.0, 0.6667, 0.0709], ["C", 0.0, 0.1667, 0.0709], ["Si", 0.1667, 0.5, 0.1136], ["Si", 0.3333, 0.8333, 0.1136], ["Si", 0.1667, 1.0, 0.1136], ["Si", 0.3333, 0.3333, 0.1136], ["Si", 0.5, 0.6667, 0.1136], ["Si", 0.5, 0.1667, 0.1136], ["Si", 0.6667, 0.5, 0.1136], ["Si", 0.8333, 0.8333, 0.1136], ["Si", 0.6667, 1.0, 0.1136], ["Si", 0.8333, 0.3333, 0.1136], ["Si", 0.0, 0.6667, 0.1136], ["Si", 0.0, 0.1667, 0.1136], ["C", 0.1667, 0.6667, 0.1278], ["C", 0.3333, 0.0, 0.1278], ["C", 0.1667, 0.1667, 0.1278], ["C", 0.3333, 0.5, 0.1278], ["C", 0.5, 0.8333, 0.1278], ["C", 0.5, 0.3333, 0.1278], ["C", 0.6667, 0.6667, 0.1278], ["C", 0.8333, 0.0, 0.1278], ["C", 0.6667, 0.1667, 0.1278], ["C", 0.8333, 0.5, 0.1278], ["C", 0.0, 0.8333, 0.1278], ["C", 0.0, 0.3333, 0.1278], ["Si", 0.1667, 0.6667, 0.1704], ["Si", 0.3333, 0.0, 0.1704], ["Si", 0.1667, 0.1667, 0.1704], ["Si", 0.3333, 0.5, 0.1704], ["Si", 0.5, 0.8333, 0.1704], ["Si", 0.5, 0.3333, 0.1704], ["Si", 0.6667, 0.6667, 0.1704], ["Si", 0.8333, 0.0, 0.1704], ["Si", 0.6667, 0.1667, 0.1704], ["Si", 0.8333, 0.5, 0.1704], ["Si", 0.0, 0.8333, 0.1704], ["Si", 0.0, 0.3333, 0.1704], ["C", 1.0, 0.5, 0.1845], ["C", 0.1667, 0.8333, 0.1845], ["C", 0.0, 0.0, 0.1845], ["C", 0.1667, 0.3333, 0.1845], ["C", 0.3333, 0.6667, 0.1845], ["C", 0.3333, 0.1667, 0.1845], ["C", 0.5, 0.5, 0.1845], ["C", 0.6667, 0.8333, 0.1845], ["C", 0.5, 1.0, 0.1845], ["C", 0.6667, 0.3333, 0.1845], ["C", 0.8333, 0.6667, 0.1845], ["C", 0.8333, 0.1667, 0.1845], ["Si", 1.0, 0.5, 0.2272], ["Si", 0.1667, 0.8333, 0.2272], ["Si", 0.0, 0.0, 0.2272], ["Si", 0.1667, 0.3333, 0.2272], ["Si", 0.3333, 0.6667, 0.2272], ["Si", 0.3333, 0.1667, 0.2272], ["Si", 0.5, 0.5, 0.2272], ["Si", 0.6667, 0.8333, 0.2272], ["Si", 0.5, 1.0, 0.2272], ["Si", 0.6667, 0.3333, 0.2272], ["Si", 0.8333, 0.6667, 0.2272], ["Si", 0.8333, 0.1667, 0.2272], ["C", 0.1667, 0.6667, 0.2415], ["C", 0.3333, 0.0, 0.2415], ["C", 0.1667, 0.1667, 0.2415], ["C", 0.3333, 0.5, 0.2415], ["C", 0.5, 0.8333, 0.2415], ["C", 0.5, 0.3333, 0.2415], ["C", 0.6667, 0.6667, 0.2415], ["C", 0.8333, 0.0, 0.2415], ["C", 0.6667, 0.1667, 0.2415], ["C", 0.8333, 0.5, 0.2415], ["C", 0.0, 0.8333, 0.2415], ["C", 0.0, 0.3333, 0.2415], ["H", 0.1667, 0.6667, 0.2656], ["H", 0.3333, 0.0, 0.2656], ["H", 0.1667, 0.1667, 0.2656], ["H", 0.3333, 0.5, 0.2656], ["H", 0.5, 0.8333, 0.2656], ["H", 0.5, 0.3333, 0.2656], ["H", 0.6667, 0.6667, 0.2656], ["H", 0.8333, 0.0, 0.2656], ["H", 0.6667, 0.1667, 0.2656], ["H", 0.8333, 0.5, 0.2656], ["H", 0.0, 0.8333, 0.2656], ["H", 0.0, 0.3333, 0.2656], ["Be", 0.2517, 0.9879, 0.8108], ["N", 0.152, 0.3088, 0.9611], ["La", 0.3011, 0.1624, 0.8841], ["Be", 0.9539, 0.0103, 0.8895], ["La", 0.4033, 0.8247, 0.7045], ["N", 0.0389, 0.011, 0.6593], ["O", 0.1559, 0.6416, 0.9158], ["Be", 0.18, 0.9744, 0.7156], ["O", 0.5002, 0.3574, 0.7017], ["Be", 0.4799, 0.9309, 0.7754], ["O", 0.9599, 0.3482, 0.9189], ["Be", 0.4162, 0.548, 0.8635], ["Be", 0.2202, 0.1648, 0.7542], ["O", 0.2539, 0.6988, 0.8149], ["O", 0.3249, 0.4689, 0.76], ["N", 0.1667, 0.3234, 0.6588], ["Be", 0.1908, 0.3728, 0.7814], ["O", 0.8307, 0.876, 0.9114], ["O", 0.063, 0.9598, 0.873], ["Be", 0.1942, 0.1773, 0.6605], ["N", 0.5626, 0.8837, 0.8102], ["Be", 0.4443, 0.2029, 0.7214], ["Be", 0.8036, 0.1129, 0.7655], ["La", 0.5944, 0.2828, 0.7836], ["O", 0.6243, 0.7991, 0.6574], ["O", 0.8513, 0.4196, 0.7872], ["Be", 0.2832, 0.2257, 0.8207], ["N", 0.5025, 0.5013, 0.6574], ["Be", 0.3955, 0.8423, 0.8232], ["Be", 0.0117, 0.8548, 0.8462], ["O", 0.8335, 0.1674, 0.8006], ["O", 0.3529, 0.9399, 0.7932], ["Be", 0.3112, 0.6581, 0.9058], ["N", 0.3336, 0.5257, 0.8945], ["O", 0.8539, 0.9979, 0.7659], ["O", 0.8656, 0.1972, 0.9652], ["Be", 0.3102, 0.3259, 0.9548], ["Be", 0.0158, 0.3489, 0.9515], ["Be", 0.387, 0.9043, 0.8924], ["Be", 0.8291, 0.4856, 0.6675], ["Be", 0.3463, 0.0219, 0.945], ["O", 0.8533, 0.5307, 0.9125], ["O", 0.8549, 0.2321, 0.7391], ["N", 0.3085, 0.9784, 0.9102], ["La", 0.6349, 0.8734, 0.8615], ["Be", 0.4345, 0.6233, 0.7464], ["O", 0.8322, 0.6522, 0.9611], ["Be", 0.8102, 0.4377, 0.8806], ["Be", 0.029, 0.8141, 0.7775], ["O", 0.6856, 0.2647, 0.8851], ["Be", 0.4852, 0.8398, 0.9471], ["N", 0.0939, 0.4176, 0.8019], ["N", 0.3506, 0.1812, 0.6553], ["O", 0.8746, 0.0601, 0.8649], ["N", 0.3446, 0.1746, 0.9594], ["La", 0.7495, 0.6945, 0.706], ["Be", 0.0391, 0.8319, 0.6661], ["Be", 0.0083, 0.9692, 0.6958], ["Be", 0.0684, 0.149, 0.9445], ["La", 0.5672, 0.6413, 0.9206], ["N", 0.6712, 0.3442, 0.9595], ["O", 0.3403, 0.0294, 0.7058], ["O", 0.4906, 0.0114, 0.6552], ["Be", 0.6148, 0.5631, 0.7696], ["N", 0.3979, 0.7685, 0.7572], ["Be", 0.3733, 0.3607, 0.7728], ["N", 0.0728, 0.8838, 0.8118], ["Be", 0.7299, 0.5904, 0.8543], ["O", 0.1644, 0.8089, 0.9632], ["O", 0.8586, 0.9368, 0.7093], ["La", 0.9788, 0.5104, 0.7372], ["Be", 0.9972, 0.5053, 0.9073], ["O", 0.3619, 0.5373, 0.8303], ["Be", 0.4509, 0.4665, 0.6923], ["O", 0.4774, 0.9893, 0.9619], ["O", 0.7269, 0.4429, 0.8475], ["Be", 0.9266, 0.3318, 0.7957], ["Be", 0.5062, 0.3387, 0.6653], ["Be", 0.6663, 0.0642, 0.8065], ["O", 0.3281, 0.6385, 0.6574], ["O", 0.8066, 0.495, 0.7018], ["O", 0.3877, 0.2367, 0.7521], ["O", 0.3372, 0.6919, 0.9633], ["O", 0.1954, 0.2409, 0.847], ["O", 0.101, 0.7221, 0.7677], ["Be", 0.258, 0.7639, 0.7795], ["Be", 0.6433, 0.0704, 0.6715], ["O", 0.6668, 0.3609, 0.6536], ["Be", 0.4895, 0.6463, 0.6668], ["O", 0.4134, 0.9207, 0.8558], ["O", 0.6797, 0.5009, 0.7483], ["La", 0.0899, 0.3403, 0.8763], ["O", 0.4682, 0.6129, 0.706], ["Be", 0.242, 0.5494, 0.8142], ["N", 0.5904, 0.6092, 0.8575], ["N", 0.475, 0.4599, 0.9598], ["La", 0.6971, 0.1626, 0.9286], ["O", 0.196, 0.8646, 0.6543], ["O", 0.9757, 0.9952, 0.9619], ["O", 0.9744, 0.483, 0.8705], ["O", 0.0443, 0.8365, 0.7012], ["O", 0.0758, 0.142, 0.9104], ["La", 0.9937, 0.5967, 0.8227], ["O", 0.0393, 0.5067, 0.9658], ["Be", 0.4564, 0.066, 0.838], ["O", 0.7932, 0.1478, 0.6555], ["O", 0.8742, 0.6827, 0.6552], ["O", 0.6081, 0.2412, 0.7292], ["N", 0.6115, 0.7065, 0.7635], ["O", 0.6254, 0.0685, 0.7665], ["O", 0.6207, 0.1544, 0.8289], ["O", 0.9662, 0.483, 0.6549], ["La", 0.9642, 0.2007, 0.6955], ["Be", 0.9498, 0.9706, 0.7411], ["Be", 0.6688, 0.2794, 0.8516], ["Be", 0.1972, 0.4801, 0.6742], ["Be", 0.8158, 0.91, 0.9446], ["Be", 0.3414, 0.0318, 0.6682], ["Be", 0.5062, 0.5411, 0.8241], ["O", 0.6304, 0.0295, 0.7046], ["N", 0.1152, 0.0761, 0.7271], ["Be", 0.5101, 0.325, 0.9578], ["Be", 0.6751, 0.1427, 0.7314], ["La", 0.9925, 0.0825, 0.8148], ["N", 0.2101, 0.2301, 0.7877], ["Be", 0.5325, 0.7773, 0.7812], ["Be", 0.7742, 0.8287, 0.7664], ["La", 0.0328, 0.8041, 0.9156], ["O", 0.8911, 0.7072, 0.856], ["N", 0.4696, 0.8231, 0.9089], ["O", 0.1288, 0.4775, 0.7047], ["N", 0.3617, 0.1374, 0.8308], ["Be", 0.7902, 0.5035, 0.9453], ["N", 0.6545, 0.8507, 0.9593], ["Be", 0.1765, 0.662, 0.9517], ["O", 0.5188, 0.4571, 0.7961], ["O", 0.9057, 0.8087, 0.7575], ["Be", 0.6573, 0.4007, 0.7198]]}, "definitions": "The barrier for holes is the channel's valence edge less the insulator's, and that for electrons is the insulator's conduction edge less the channel's. By our own rule, the glass's valence edge passes over one filled level for every 20 anions, which in oxides usually puts it 0.2 to 0.7 eV under the highest, and with nitrogen can put it further. Its conduction edge passes over up to as many empty levels that are spread over fewer than ten atoms.", "run_times": ["r²SCAN and HSE06 on the channel's crystal (8 atoms): 8 s on 16 vCPUs (Intel Xeon).", "melt, quench and vibrations of the glass with PET-MAD, 6 runs (137 atoms): 2,754 to 4,425 s each on 4 vCPUs (AMD EPYC).", "r²SCAN relaxation of the glass in the DFT code, 6 runs (137 atoms): 261 to 776 s each on 16 vCPUs (Intel Xeon).", "levels of the glass in the DFT code, once with HSE06 and twice with dielectric-dependent PBE0, 6 runs (137 atoms): 295 to 473 s each on 16 vCPUs (Intel Xeon).", "melt and quench of the insulator on the channel with PET-MAD, 10 runs (306 atoms): 993 to 2,965 s each on 16 vCPUs (AMD EPYC, Intel Xeon).", "r²SCAN relaxation of the stack in the DFT code, 10 runs (402 atoms): 225 to 844 s each on 16 vCPUs (Intel Xeon)."]}